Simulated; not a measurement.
{"formula": "LiMg2OsH7", "space_group": "P6_3/mmc", "property": "spin–orbit splittings at the band edges", "method": {"name": "r²SCAN with spin–orbit coupling", "program": "dft", "known_error": "In our tests on 11 semiconductors with no atom heavier than tellurium, r²SCAN's split-off energies were typically 5% under the measured ones (in Carrier and Wei, arXiv:cond-mat/0403409), while its gaps are usually too narrow, and its spin splittings have had only one test against measurement (Sakano et al., arXiv:1205.3005)."}, "notes": ["The bands, and so the gap, were made self-consistent with spin–orbit coupling, with no atom moved.", "The crystal has an inversion, which with time reversal keeps every level twofold, so no band's spins are split.", "The remaining notes are on the crystal's structure and ground state.", "The gap in r²SCAN is typically 20 to 30% too narrow, by our tests.", "With spin–orbit coupling a gap in r²SCAN is usually too narrow, so it needn't be nearer the real one than the gap without."], "structure": {"cell": {"a": 4.696, "c": 10.666}, "sites": [["Li", "2b", 0, 0, 0.25], ["Mg", "4f", "1/3", "2/3", 0.0761], ["Os", "2a", 0, 0, 0], ["H", "2c", "1/3", "2/3", 0.25], ["H", "12k", 0.1656, 0.3312, 0.5963]], "relaxed_in": "r²SCAN", "starting_structure": "a calculated one from the Materials Project"}, "values": {"r²SCAN_gap_without_the_coupling_eV": 3.73, "r²SCAN_gap_with_the_coupling_eV": 3.61, "valence_top_at": "M", "conduction_bottom_at": "M", "valence_spin_splitting_meV": 0, "valence_spin_splitting_coefficient_α_eV_Å": 0, "conduction_spin_splitting_meV": 0, "conduction_spin_splitting_coefficient_α_eV_Å": 0}, "ground_state": {"method": "r²SCAN", "program": "dft", "energy_above_hull_meV_per_atom": 0, "magnetic_order": "none"}, "notes_on_the_results": {"notes": ["Without the coupling, the valence edge at M has three levels within 223 meV. With it, the second pair of levels there lies 172 meV lower than the first, and the third 472 meV lower. The closest fit to one threefold level has a split-off energy of 351 meV. That doesn't count as a value, since without the coupling another level lies only 50 meV beyond them, and may be among those pairs.", "Without the coupling, the conduction edge isn't a threefold level that lies clear of the other bands, so it gets no split-off energy."]}, "run_times": {"this_property": ["r²SCAN+SOC single point with band energies (22 atoms, 75 k-points, with a search for the band edges over many further k-points): 7 s on 16 vCPUs (AMD EPYC)."]}}